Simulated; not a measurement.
{"fragment": "PF3", "formula": "PF3", "face": "Ni₂Al₃(10-11)", "about": "Part of a network of reactions for the thermal atomic layer deposition of Ni2Al3 on itself. The slab was cut from the crystal at rev-vdW-DF2's lattice (a = 4.023, c = 4.895 Å), and is 8.5 Å thick, with its lowest 56% of atoms held and Al outermost. In rev-vdW-DF2 it had the lowest surface energy of 27 endings of 9 low-index faces that aren't polar, each in its smallest cell, at chemical potentials midway between those of the film's equilibria with its two neighbouring solids. In rev-vdW-DF2's tests of this slab with Cl, CO and an adatom, a finer k-mesh than the energies' moved an energy of adsorption by up to 0.01 eV (0.9%), a wider cell (where the site was the same) by 0.01 eV (0.9%), and more held layers by 0.04 eV (2.9%), where the percentages are of those energies' mean size.", "method": "Plane-wave PAW DFT. rev-vdW-DF2 made the structures and vibrations, from starts that learned potentials proposed, and r²SCAN+rVV10, optB88-vdW and RPBE are single points on those structures. optB88-vdW is close kin to rev-vdW-DF2, so their agreement shows little, and RPBE has no dispersion, so it binds large fragments too weakly. A star marks what is adsorbed. Each fragment is alone in its cell on a clean face, where a film that grows is crowded and rough. Energies are electronic, with no zero-point energy unless they say so. The slab is Al60Ni30, with its lowest 50 atoms held, in a cell of 1.21 nm² by 25 Å, with a dipole correction. Its k-mesh is 2×2 shifted for structures and 3×3 for energies, which are extrapolated from a Gaussian smearing of 0.2 eV. Each energy had a search for lower electronic states. rev-vdW-DF2's also tested for a magnet, and the other methods have spin only where it found one. Free molecules and solids were relaxed in rev-vdW-DF2 too, in cells and meshes of their own, and each method has one cutoff for them and the slab. Atoms count as bonded within 1.22 times the sum of their covalent radii plus 0.1 Å, and hollows of different stacking aren't told apart. Wavenumbers are with the slab held still, so by the reduced mass the stretch of a bond to one of its atoms is too low, by up to about half where that atom is much the lighter.", "search": "The learned potential PET-MAD relaxed 112 starts, which were made by docking it at random sites. It then tried 64 changes to the lowest. Another learned potential relaxed 144 more starts. DFT relaxed 5 of the proposed structures.", "known_errors": ["Against 9 binding energies of H, O and small molecules on Ru, Rh and Ir, derived from measurements, the mean absolute error was 0.33 eV (29% of the mean size) in rev-vdW-DF2, 0.49 (43%) in r²SCAN+rVV10, 0.33 (29%) in optB88-vdW and 0.29 (25%) in RPBE. In rev-vdW-DF2, all of them were too strong. RPBE's error is mostly that of NH₃ and two alkanes, which it binds too weakly or not at all. In rev-vdW-DF2, 7 differences between them of over 0.2 eV (0.61 on average) were 25% off, and 100% had the right sign. So rev-vdW-DF2 missed our pass mark (0.2 eV and 25%, with differences under 50% off and 85% right in sign). Trends between faces are barely tested. No measured case had a halogen, a precursor or a large ligand, or was on Mo or a compound.", "A random 75 early fragments were searched again, about three times as hard and from another seed. In rev-vdW-DF2 that found a state over 0.1 eV lower (3% of a mean formation energy) in 6 of them, by at most 0.8 eV. The larger ones among them had had about 50 to 65 starts on PET-MAD, where later ones have 112."], "first_starts_that_became_something_else_on_PET-MAD": {"PF2* + F*": 35, "PF* + 2 F*": 10, "3 F* + P*": 9}, "adsorption_energy_eV": {"reaction": "PF3(g) → PF3*", "rev-vdW-DF2": -1.82, "r²SCAN+rVV10": -1.93, "optB88-vdW": -1.91, "RPBE": -1.19, "range": "0.74 eV, 43% of their mean size (0.11 eV without RPBE)", "signs": "agree"}, "formation_energy_eV": {"reaction": "3 HF(g) + PH3(g) → PF3* + 3 H2(g)", "rev-vdW-DF2": -3.22, "r²SCAN+rVV10": -3.32, "optB88-vdW": -3.45, "RPBE": -2.21, "range": "1.24 eV, 41% of their mean size (0.23 eV without RPBE)", "signs": "agree"}, "desorption": {"about": "Whole, by detailed balance with an ideal gas, assuming that every collision sticks with no barrier, on 15 sites a nm². It may react sooner. The adsorbate's atoms vibrate harmonically on a rigid slab, with imaginary modes and those under 50 cm⁻¹ raised to that, which understates the entropy of what is loosely bound.", "°C": [200, 300, 400], "rev-vdW-DF2_zero_point_change_on_adsorbing_eV": -0.02, "free_energy_of_adsorption_at_10_Pa_eV": {"rev-vdW-DF2": [-0.61, -0.37, -0.13], "r²SCAN+rVV10": [-0.72, -0.48, -0.24], "optB88-vdW": [-0.7, -0.46, -0.22], "RPBE": [0.01, 0.26, 0.49]}, "log10_rate_constant_per_s": {"rev-vdW-DF2": [-2.6, 0.6, 2.9], "r²SCAN+rVV10": [-3.8, -0.3, 2.1], "optB88-vdW": [-3.5, -0.1, 2.2], "RPBE": [4.1, 6.1, 7.6], "range": [7.9, 6.4, 5.5], "range_without_RPBE": [1.2, 0.9, 0.8]}}, "in_rev-vdW-DF2": {"bonded": "F to 1 Al (×2); P to 3 Al", "bonds_to_the_slab_Å": {"F1–Al(s)": [1.91], "P2–Al(s)": [2.61, 2.62, 2.8], "F3–Al(s)": [1.78]}, "own_bonds_Å": {"F1–P2": 1.9, "P2–F3": 2.17, "P2–F4": 1.61}, "bader_charge_e": -1.79, "bader_charges_e": {"F1": -0.85, "P2": 0.69, "F3": -0.85, "F4": -0.78}, "work_function_eV": {"clean": 3.87, "with_it": 4.37}, "largest_move_of_a_slab_atom_Å": 0.23, "wavenumbers_cm-1": "54 111 137 141 165 185 204 280 317 408 458 736", "structure_Å": "F1 0.00 0.00 1.86; P2 -0.98 -1.63 1.90; F3 -2.08 -3.49 1.85; F4 -0.97 -1.62 3.52; Al(s) 0.05 0.09 -0.04; Al(s) -2.63 -0.63 0.14; Al(s) 0.69 -2.61 0.14; Al(s) -2.19 -3.67 0.08"}, "doubts": ["Some of these results are doubtful; see the notes after them."], "notes_on_the_results": {"doubts": ["In DFT 4 of its 5 starts didn't stay whole, and the lowest of those became 3 F* + P*, so this minimum may be a high and short-lived one, whose energy is no guide to how strongly the face binds it."]}, "run_times": ["a search for a fragment's poses with the learned potential PET-MAD (94 atoms): 707 s on 16 vCPUs (AMD EPYC).", "relaxations with a learned potential, and not DFT (94 atoms): 29 s on one shared H100.", "rev-vdW-DF2 relaxation of a slab, 6 runs (90 to 94 atoms): 31 to 330 s each on 16 vCPUs (AMD EPYC, Intel Xeon).", "rev-vdW-DF2 single point on a slab, with a search for lower electronic states, 3 runs (90 to 94 atoms): 43 to 650 s each on 16 vCPUs (AMD EPYC, Intel Xeon).", "r²SCAN+rVV10 single point on a slab, with a search for lower electronic states, 2 runs (90 to 94 atoms): 121 to 135 s each on 16 vCPUs (AMD EPYC).", "optB88-vdW single point on a slab, with a search for lower electronic states, 2 runs (90 to 94 atoms): 32 to 90 s each on 16 vCPUs (AMD EPYC, Intel Xeon).", "RPBE single point on a slab, with a search for lower electronic states, 2 runs (90 to 94 atoms): 42 to 50 s each on 16 vCPUs (AMD EPYC, Intel Xeon).", "rev-vdW-DF2 force constants of an adsorbate by finite differences in the DFT code (94 atoms): 962 s on 16 vCPUs (Intel Xeon)."]}